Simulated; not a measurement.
{"formula": "ZrSi2", "space_group": "Cmcm", "property": "relaxed structure and ground state", "method": {"name": "PBE", "program": "VASP 6.6.1", "in_general": "The crystal is relaxed with density functional theory in VASP, a plane-wave PAW code, using PBE, a GGA functional, with spin. DFT starts from a learned potential's guess (PET-MAD or PET-OMat) where that lies near the starting structure, and from the starting structure too where the guess goes far. A few collinear magnetic orders are tried wherever a moment survives, and the relaxation keeps the starting symmetry unless such an order lowers it. All this is at 0 K, for perfectly ordered crystals, without zero-point energy, spin–orbit coupling, a Hubbard U or long-range dispersion forces. VASP gives the energies, forces and stresses, and our own optimiser moves the atoms and the cell, with the stress corrected for the finite cutoff."}, "values": {"volume_Å3_per_atom": 16.81, "density_g_per_cm3": 4.85, "formation_energy_eV_per_atom": -0.665, "band_gap_eV": 0.0, "magnetic_order": "none"}, "structure": {"cell": {"a": 3.702, "b": 14.828, "c": 3.676}, "sites": [["Zr", "4c", 0, 0.1057, 0.25], ["Si", "4c", 0, 0.4471, 0.25], ["Si", "4c", 0, 0.7496, 0.25]], "relaxed_in": "PBE", "starting_structure": "a measured one from the Crystallography Open Database", "before_relaxation": {"space_group": "Cmcm", "cell": {"a": 3.706, "b": 14.735, "c": 3.672}, "sites": [["Zr", "4c", 0, 0.1054, 0.25], ["Si", "4c", 0, 0.4478, 0.25], ["Si", "4c", 0, 0.7504, 0.25]]}}, "measured": ["Measured at an unlisted temperature: a = 3.706 Å, b = 14.735 Å and c = 3.672 Å (Zatorska et al., Journal of Alloys and Compounds 346, 154, 2002; COD 1532424). The relaxed volume is 0.6% larger. In the measured cell, the relaxed fractional coordinates put every atom within 0.02 Å of its measured place."], "notes_on_the_results": {"notes": ["Relaxed ZrSi₂: space group Cmcm, 6 atoms in the primitive cell, 16.81 Å³ per atom, 4.85 g/cm³", "Neighbours: Zr has 10 Si (4 at 2.72, 4 at 2.83 and 2 at 2.99 Å) and 6 Zr (2 at 3.63, 2 at 3.68 and 2 at 3.70 Å). Si1 has 2 Si at 2.42 Å (99° apart) and 6 Zr (4 at 2.72 and 2 at 2.99 Å). Si2 has 4 Si at 2.61 Å and 4 Zr at 2.83 Å.", "Formation energy: −0.665 eV per atom, from hcp Zr (space group P6_3/mmc) and Si (space group Fd-3m).", "Magnetism: no moments. No lower state came from starting with parallel spins.", "Band gap (PBE): none, so it is a metal. Its electrons could fill whole bands, but these overlap the next by at least 1.02 eV. The density of states at the Fermi level, averaged over about 0.1 eV, is 0.23 per eV per atom."]}, "run_times": {"this_calculation": ["VASP, PBE single point, 4 runs (6 atoms): from 16 s (280 k-points, light settings) to 30 s (448 k-points) on 16 vCPUs, summing to 96 s.", "The learned potential PET-OMat, finite-difference Hessian to precondition DFT's relaxation, 2 runs (6 atoms): 9 to 16 s each on 4 vCPUs (Intel Xeon).", "VASP, PBE relaxation, 2 runs (6 atoms): 38 s (216 k-points, 3 steps) and 46 s (448 k-points, 2 steps) on 16 vCPUs.", "VASP, PBE single point with band energies (6 atoms, 448 k-points, bands at 200 k-points): 53 s on 16 vCPUs (AMD EPYC).", "Together these used 64 vCPU-minutes."]}}